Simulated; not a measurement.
{"formula": "YFeCo2", "space_group": "R-3m", "property": "magnetic moments under pressure", "method": {"name": "r²SCAN, from cells of slightly less and more volume with the shape and atoms relaxed, at 0 K", "program": "dft", "known_error": "In our tests of r²SCAN on three strongly magnetic metals, the net moment's fall with pressure was within 12% of the measured one in two of them, but three times too small in YFe₂, and in 29 crystals whose d ln m/d ln V was 1 or more, another meta-GGA found no magnetic order in half, and typically differed by a factor of two in the rest."}, "notes": ["The remaining notes are on the crystal's structure and ground state.", "r²SCAN puts the magnetic metals Cr, Fe and Co too low in energy beside many of their compounds, so one that has been made can seem unstable, most of all where that element is among its competing phases.", "r²SCAN can give a metal moments that are too large, or that the real one lacks, and can choose the wrong order."], "structure": {"cell": {"a": 5.132, "c": 23.545}, "sites": [["Y", "3a", 0, 0, 0], ["Y", "6c", 0, 0, 0.142], ["Fe", "3b", 0, 0, 0.5], ["Fe", "6c", 0, 0, 0.3331], ["Co", "18h", 0.167, 0.833, 0.2519]], "relaxed_in": "r²SCAN", "starting_structure": "a calculated one from the Open Quantum Materials Database"}, "values": {"log_moment_slope_with_log_volume": 0.75, "hydrostatic_bulk_modulus_GPa": 128}, "ground_state": {"method": "r²SCAN", "program": "dft", "energy_above_hull_meV_per_atom": 49, "magnetic_order": "ferromagnetic"}, "notes_on_the_results": {"notes": ["With 2% less and more volume (steps of 0.02 in ln V), and the shape and atoms relaxed, in the same magnetic order, the pressure changes by +2.67 and −2.43 GPa, which is a bulk modulus of 128 GPa. Each 1% of volume changes a by 0.36% and c by 0.28%.", "The integral of the spin density's size, which is 1.84 μB per atom, changes by −1.50% when squeezed and by +1.49% when stretched, so d ln m/d ln V is 0.75. The net moment changes by −0.029 and +0.033 μB per formula unit."]}, "run_times": {"this_property": ["r²SCAN relaxation in a fixed cell, 5 runs (12 atoms, 500 k-points, spin-polarised): from 16 s (2 steps) to 45 s (4 steps) on 16 vCPUs, summing to 2.6 min."]}}